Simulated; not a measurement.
{"formula": "Ti2VIr", "space_group": "P4/mmm", "property": "electric field gradients and quadrupole couplings", "method": {"name": "r²SCAN", "program": "dft", "known_error": "These runs use the DFT code's usual PAW data, as the ground state did."}, "notes": ["The gradients are for atoms at rest. Vzz is the tensor's principal value of largest size. A coupling is the size of eQVzz/h, for the isotope's tabulated quadrupole moment Q (Stone, IAEA, INDC(NDS)-0833, 2021).", "Spin–orbit coupling is left out, which can move the gradients at and beside Ir. In our tests it moved some heavy elements' by next to nothing, and Bi's in Bi₂Se₃ by over half.", "The gradients are those of the magnetic state, whose order, uneven filling of the orbitals or slight distortion can give a site a gradient or an asymmetry that the structure's symmetry forbids. Where it makes a site's atoms differ, the largest is given. An NQR line leaves out the hyperfine field of that order, which would split it.", "The remaining notes are on the crystal's structure and ground state.", "r²SCAN can give a metal moments that are too large, or that the real one lacks, and can choose the wrong order."], "caution": "Some of these results are doubtful; see the notes after them.", "structure": {"cell": {"a": 3.077, "c": 6.347}, "sites": [["Ti", "2g", 0, 0, 0.2518], ["V", "1c", 0.5, 0.5, 0], ["Ir", "1d", 0.5, 0.5, 0.5]], "relaxed_in": "r²SCAN", "starting_structure": "a calculated one from the Alexandria database"}, "values": {"sites": {"Ti": {"Vzz_1e21_V_per_m2": 0.29, "asymmetry": 0.0, "isotope": "49Ti", "quadrupole_coupling_size_MHz": 1.71, "highest_NQR_line_MHz": 0.365}, "V": {"Vzz_1e21_V_per_m2": 4.62, "asymmetry": 0.0, "isotope": "51V", "quadrupole_coupling_size_MHz": 5.81, "highest_NQR_line_MHz": 1.24}, "Ir": {"Vzz_1e21_V_per_m2": -19.8, "asymmetry": 0.0, "Vzz_axis": "along c", "isotope": "191Ir", "quadrupole_coupling_size_MHz": 390, "highest_NQR_line_MHz": 195}}}, "ground_state": {"method": "r²SCAN", "program": "dft", "energy_above_hull_meV_per_atom": 80, "magnetic_order": "antiferromagnetic"}, "notes_on_the_results": {"notes": ["By Löwdin's projections in the DFT code, Ir's d orbitals hold 8.01 electrons, and dxy + dx²−y² − (dxz + dyz)/2 − dz² is +0.02, with z along the axis of Vzz. These counts move charge from anions to cations, so they compare only between sites with like neighbours, and to about 0.03 electron. A positive imbalance makes Vzz more positive, but uneven p orbitals, which aren't counted, often outweigh it.", "The gradient at Ir is less sure than the known error says.", "At Ti and V, a coarser mesh of k-points may change the gradient by up to a quarter, or by 0.04 × 10²¹ V/m² where it is small.", "The remaining notes are on the crystal's structure and ground state.", "The crystal lies 80 meV per atom above another structure of this formula, one from the Materials Project in space group Fm-3m."]}, "run_times": {"this_property": ["r²SCAN single point with electric field gradients (8 atoms, 3,042 k-points, spin-polarised): 80 s on 16 vCPUs (Intel Xeon).", "r²SCAN single point with electric field gradients on a coarser k-mesh as a check (8 atoms, 1,536 k-points, spin-polarised): 89 s on 4 vCPUs (Intel Xeon).", "r²SCAN single point (8 atoms, 720 k-points, spin-polarised): 59 s on 4 vCPUs (Intel Xeon).", "Together these used 31 vCPU-minutes."]}}